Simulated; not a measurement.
{"formula": "CuNi3Se8", "space_group": "C2/m", "property": "Bader charges", "method": {"name": "r²SCAN, with Bader's analysis of the density", "program": "our DFT code", "known_error": "In our tests on over 100 crystals, our DFT code's and VASP's mean charges of an element differed by 0.01 e in the median, and by about 0.3 e at most, in perchlorates, where our DFT code's match a calculation with all the electrons."}, "notes": ["Sites are numbered by element in the order of the structure's list, and are given only where an element's atoms differ by 0.05 e or more.", "A Bader charge is not an oxidation state: in a salt it's usually smaller, and in an alloy it also counts how the atoms share the space.", "Our own script averages the atoms' charges, and gives any maximum of the density on a bond between two like atoms of a non-metal or metalloid to those atoms.", "Electrons between the atoms, as in an electride, count as an atom's unless the density has a maximum there."], "values": {"mean_charges_e": {"Cu": 0.5, "Ni": 0.49, "Se": -0.25}, "charges_of_unlike_sites_e": {"Se1": -0.18, "Se2": -0.24, "Se3": -0.28}, "mean_basin_volumes_Å3": {"Cu": 11.6, "Ni": 10.6, "Se": 22.6}}, "structure": {"cell": {"a": 10.002, "b": 7.117, "c": 7.821, "beta": 126.18}, "sites": [["Cu", "2a", 0, 0, 0], ["Ni", "2b", 0, 0.5, 0], ["Ni", "4f", 0.25, 0.25, 0.5], ["Se", "4i", 0.0499, 0, 0.3793], ["Se", "4i", 0.4499, 0, 0.6535], ["Se", "8j", 0.1962, 0.2503, 0.1594]], "relaxed_in": "r²SCAN", "starting_structure": "a calculated one from the Alexandria database"}, "ground_state": {"method": "r²SCAN", "program": "our DFT code", "energy_above_hull_meV_per_atom": 38, "magnetic_order": "none"}, "run_times": {"this_property": ["Our DFT code, r²SCAN single point with Bader charges (12 atoms, 384 k-points): 24 s on 16 vCPUs (AMD EPYC)."]}}